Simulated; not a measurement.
{"formula": "HgAsP", "space_group": "P-1", "property": "plasma frequency and Fermi velocity", "method": {"name": "r²SCAN+rVV10", "program": "The DFT code and BoltzTraP2 26.3.1", "known_error": "In our tests on 28 metals, its plasma frequencies missed the measured ones by 13% in the median and were mostly too high, most of all in the magnets Fe and FeSn, at 1.7 and 2.6 times the measured."}, "notes": ["BoltzTraP2 interpolated the bands from 6308 irreducible k-points. The sums over the Fermi surface are at 300 K, without spin–orbit coupling. The plasma frequency is Drude's, unscreened. All electrons are taken to have one mean free path λ, which isn't calculated. Correlations that make electrons heavier are left out."], "caution": "The crystal's structure or ground state is in some doubt; see the notes after the results.", "structure": {"cell": {"a": 4.407, "b": 4.449, "c": 7.696, "alpha": 68.12, "beta": 92.12, "gamma": 77.87}, "sites": [["Hg", "2i", 0.2312, 0.2387, -0.0104], ["As", "2i", 0.45, 0.7461, 0.6295], ["P", "2i", 0.1281, 0.66, 0.3988]], "relaxed_in": "r²SCAN+rVV10", "starting_structure": "a calculated one from the Alexandria database"}, "values": {"plasma_frequency_eV": 4.34, "rms_fermi_velocity_1e5_m_per_s": 7.52, "resistivity_times_mean_free_path_1e-16_ohm_m2": 21.7, "lowest_plasma_frequency_eV": 3.46, "highest_plasma_frequency_eV": 5.17, "resistivity_times_mean_free_path_along_best_axis_1e-16_ohm_m2": 16.3, "resistivity_times_mean_free_path_along_worst_axis_1e-16_ohm_m2": 30.9}, "ground_state": {"method": "r²SCAN+rVV10", "program": "dft", "energy_above_hull_meV_per_atom": 105, "magnetic_order": "none"}, "notes_on_the_results": {"notes": ["The plasma frequency is 5.17 eV at 11° from [1−10], 4.22 at 14° from [01−1] and 3.46 at 19° from [111], with a root mean square of 4.34. On their own k-mesh, these sums have 0.29 states per eV and atom at the Fermi level.", "The resistivity times λ is 16.3 × 10⁻¹⁶ Ω m² at 11° from [1−10], 22.6 at 15° from the normal to the ab plane and 30.9 at 12° from [110], with a harmonic mean of 21.7.", "The remaining notes are on the crystal's structure and ground state.", "The crystal's relaxation moved far from the starting structure."]}, "run_times": {"this_property": ["r²SCAN+rVV10 single point with band energies, 8 runs (6 atoms, 405 k-points): from 12 s (bands at 276 k-points) to 57 s (bands at 3,154 k-points) on 16 vCPUs (Intel Xeon), summing to 4.0 min.", "BoltzTraP2, band interpolation and Boltzmann transport, 3 runs (6 atoms, 3 bands): from 13 s (276 irreducible k-points) to 25 s (2,204 irreducible k-points) on 4 vCPUs (Intel Xeon), summing to 55 s.", "BoltzTraP2, band interpolation and Boltzmann transport (6 atoms, 3 bands, 6,308 irreducible k-points): 3.1 min on 32 vCPUs (AMD EPYC).", "Together these used 2.8 vCPU-hours."]}}